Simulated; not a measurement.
{"material": "amorphous Zr₅₄Al₄₆ oxynitride with 31% N", "family": "amorphous high-κ oxides", "design": {"base": "Zr", "second": "Al", "second_percent": 46, "third": null, "third_percent": 0, "fourth": null, "fourth_percent": 0, "nitrogen": 31}, "nominal_atomic_percent": {"Al": 18.16, "N": 18.76, "O": 41.75, "Zr": 21.32}, "method": "One cell of this glass, which learned potentials quenched from the melt and DFT then relaxed. One cell's values scatter about the glass's. Springs kept the hot anions from pairing. So fast a quench leaves more disorder than a real glass has, and the composition may really crystallise or unmix. VASP then calculated the cells in r²SCAN+rVV10 at one k-point, without spin. A cell counts as relaxed if no force is over 0.15 eV/Å. A learned potential proposes how the ions follow a strain or a field, and directions in which it slides are pinned. That can leave one cell's modulus a fifth too high. The moduli are Voigt's averages, an upper bound. Neighbours are counted within 1.32 times the cation's usual distance to its three nearest anions, and their means are over the cations. The mean bond length averages each kind of bond's median. The formation energy is from the elements' crystals and molecules, whose runs had their own cutoff and k-meshes, with no correction. The electrons' responses are plain r²SCAN's. The spectrum is of independent electrons on a finer mesh, with the empty bands raised by HSE06's shift. Tauc's line is fitted where α is 30,000 to 200,000 per cm, and no gap is given where it ends well below the cells' lowest transitions. The index is at 633 nm, from ε∞ in a finite field, with that spectrum's dispersion.", "check_against_measurements": {"summary": "Against measurements on dense films and bulk glasses of oxides and oxynitrides, this method's mean error, and its root-mean-square error in a change, were: density 1% low and 5% (45 cases); Young's modulus 18% low and 21% (29 cases); index 1% high and 3% (34 cases); dielectric constant κ 3% low and 37% (76 cases); Tauc gap 13% low and 23% (31 cases, and 1 with no value). Over amorphous materials of all sorts, they were 1% high and 2% for 50 bond lengths, and 1% high and 13% for 53 coordination numbers. No formation energy or thermal conductivity was compared.", "properties": {"density": {"bar": "met", "least_change_taken_as_resolved": "12%"}, "Young's modulus": {"bar": "missed, with an error in a change of 21% (23% among films), against a bar of 11% and 64% for predicting no change", "least_change_taken_as_resolved": "26%"}, "refractive index": {"bar": "missed, with an error in a change of 4.1% among films, against a bar of 3.5% and 19% for predicting no change", "least_change_taken_as_resolved": "7%"}, "dielectric constant κ": {"bar": "missed, with an error in a change of 37% (45% among films), against a bar of 15% and 90% for predicting no change", "least_change_taken_as_resolved": "57%"}, "Tauc gap": {"bar": "missed, with an error in a change of 23%, against a bar of 9% and 39% for predicting no change", "least_change_taken_as_resolved": "26%"}, "mean bond length": {"bar": "missed, with an error in a change of 2.7% among films, against a bar of 2% and 22% for predicting no change", "least_change_taken_as_resolved": "4%"}, "mean coordination number": {"bar": "missed, with an error in a change of 13% (15% among films), against a bar of 10% and 69% for predicting no change", "least_change_taken_as_resolved": "17%"}}}, "known_limit": "In the comparison with measurements, five of nine films with much La or Zr had a calculated κ of 1.6 to 1.8 times the measured one, though two of LaLuO₃ had a third too little. So a rise in κ that comes from adding either may not be real.", "atoms_in_the_cell": {"Al": 18, "N": 18, "O": 42, "Zr": 21}, "density_g_per_cm3": 4.651, "youngs_modulus_gpa": 133.869, "mean_coordination": 5.385, "mean_bond_length_angstrom": 2.03, "formation_energy_ev_per_atom": -2.803, "static_dielectric_constant": 21.217, "refractive_index": 2.208, "tauc_gap_ev": 3.621, "bulk_modulus_gpa": 127.404, "shear_modulus_gpa": 50.521, "electronic_dielectric_constant": 4.639, "hse06_gap_between_levels_at_gamma_ev": 3.431, "failures": [], "structure_from_the_learned_potential": {"cubic_cell_side_angstrom": 10.608, "positions_angstrom": {"Al": [[7.105, 2.609, 9.314], [2.635, 9.921, 9.816], [10.18, 2.912, 8.74], [6.493, 5.125, 7.901], [6.02, 3.44, 5.711], [7.861, 10.449, 9.271], [0.074, 0.008, 9.339], [3.127, 4.424, 1.999], [4.209, 1.483, 4.435], [3.788, 3.593, 7.134], [0.248, 5.239, 3.136], [3.909, 8.888, 1.642], [1.501, 8.037, 7.326], [0.784, 4.866, 0.27], [8.755, 6.877, 3.491], [6.914, 7.98, 1.374], [5.653, 5.732, 3.536], [8.118, 3.902, 3.71]], "N": [[10.209, 1.191, 7.924], [5.717, 9.336, 1.667], [8.651, 10.575, 5.396], [8.788, 3.138, 9.866], [10.589, 6.94, 7.243], [1.921, 4.543, 3.406], [2.6, 8.014, 5.813], [3.958, 0.545, 9.443], [1.437, 0.695, 10.352], [5.603, 8.891, 6.988], [3.209, 8.352, 0.006], [2.308, 2.386, 7.26], [7.765, 6.514, 7.879], [1.03, 3.559, 9.607], [7.28, 1.19, 8.115], [9.325, 5.169, 4.212], [8.483, 2.22, 4.245], [5.812, 6.876, 0.12]], "O": [[8.555, 8.258, 2.367], [4.741, 5.021, 2.229], [3.977, 0.225, 5.696], [6.77, 1.769, 0.294], [7.964, 8.595, 10.534], [5.193, 4.727, 6.696], [5.313, 1.317, 3.069], [0.554, 9.901, 2.548], [6.334, 4.235, 9.436], [6.411, 9.421, 4.474], [10.364, 4.582, 1.596], [7.031, 6.457, 2.615], [10.524, 8.914, 10.052], [9.169, 0.4, 10.386], [10.203, 4.12, 7.317], [3.321, 4.471, 8.757], [6.511, 4.399, 4.326], [7.509, 3.864, 6.801], [2.547, 1.657, 3.776], [4.863, 2.484, 8.005], [5.083, 6.51, 8.306], [0.03, 1.919, 2.21], [4.144, 3.056, 5.278], [8.551, 0.372, 2.329], [4.953, 6.792, 4.795], [2.449, 5.445, 0.712], [0.176, 7.078, 3.303], [8.546, 6.111, 0.051], [2.57, 4.901, 6.312], [3.27, 8.571, 3.263], [1.561, 9.67, 8.151], [6.141, 9.986, 9.513], [8.339, 9.114, 8.14], [3.405, 10.601, 1.563], [0.411, 6.125, 9.714], [2.561, 6.909, 8.241], [6.289, 1.656, 5.626], [7.725, 3.761, 1.978], [0.317, 2.078, 5.325], [8.419, 7.404, 5.15], [0.767, 10.062, 5.139], [3.092, 2.836, 1.025]], "Zr": [[2.861, 2.436, 9.411], [9.131, 5.736, 6.395], [7.665, 8.942, 6.131], [10.12, 0.774, 3.93], [3.901, 6.462, 6.59], [6.995, 5.162, 0.586], [9.421, 7.296, 9.234], [1.903, 1.3, 1.675], [1.247, 0.778, 6.749], [1.301, 5.088, 8.116], [5.257, 0.488, 7.775], [8.495, 1.784, 6.432], [7.076, 0.649, 3.804], [5.28, 0.433, 0.692], [6.415, 7.978, 8.915], [9.603, 9.49, 1.232], [8.892, 2.359, 1.069], [1.984, 3.302, 4.937], [3.77, 6.502, 10.076], [4.552, 8.963, 5.109], [1.432, 8.477, 4.057]]}}, "structure_relaxed_by_dft": {"cubic_cell_side_angstrom": 10.589, "positions_angstrom": {"Al": [[6.878, 2.617, 9.121], [2.634, 9.924, 9.849], [10.103, 2.945, 8.706], [6.481, 5.154, 7.89], [6.009, 3.424, 5.72], [7.829, 10.426, 9.226], [0.078, 0.04, 9.317], [3.137, 4.396, 2.005], [4.326, 1.502, 4.474], [3.846, 3.581, 7.212], [0.256, 5.225, 3.143], [3.933, 8.842, 1.634], [1.51, 8.038, 7.316], [0.779, 4.883, 0.292], [8.758, 6.859, 3.486], [6.913, 7.954, 1.398], [5.668, 5.709, 3.539], [8.116, 3.861, 3.697]], "N": [[10.215, 1.214, 7.889], [5.729, 9.322, 1.691], [8.644, 10.538, 5.384], [8.631, 3.138, 9.734], [10.586, 6.914, 7.239], [1.931, 4.533, 3.41], [2.591, 7.998, 5.789], [3.944, 0.573, 9.415], [1.432, 0.728, 10.341], [5.554, 8.859, 6.995], [3.222, 8.325, 10.578], [2.417, 2.325, 7.305], [7.752, 6.517, 7.846], [0.954, 3.57, 9.608], [7.246, 1.099, 8.003], [9.318, 5.137, 4.216], [8.464, 2.19, 4.285], [5.8, 6.868, 0.163]], "O": [[8.538, 8.262, 2.391], [4.755, 4.995, 2.231], [3.931, 0.214, 5.706], [6.677, 1.801, 0.189], [7.959, 8.575, 10.536], [5.197, 4.747, 6.691], [5.311, 1.294, 2.988], [0.558, 9.917, 2.535], [6.267, 4.311, 9.43], [6.397, 9.384, 4.483], [10.323, 4.614, 1.6], [7.048, 6.427, 2.62], [10.508, 8.931, 10.03], [9.123, 0.412, 10.329], [10.205, 4.116, 7.274], [3.314, 4.441, 8.799], [6.522, 4.381, 4.337], [7.473, 3.792, 6.832], [2.64, 1.665, 3.771], [5.094, 2.53, 8.006], [5.072, 6.504, 8.309], [10.582, 1.927, 2.172], [4.148, 3.088, 5.305], [8.493, 0.397, 2.268], [4.954, 6.775, 4.782], [2.445, 5.426, 0.741], [0.166, 7.064, 3.299], [8.521, 6.107, 0.035], [2.576, 4.885, 6.353], [3.276, 8.547, 3.249], [1.572, 9.67, 8.137], [6.12, 9.962, 9.504], [8.331, 9.08, 8.136], [3.367, 10.537, 1.503], [0.438, 6.157, 9.729], [2.569, 6.904, 8.22], [6.138, 1.63, 5.472], [7.707, 3.704, 1.968], [0.4, 2.075, 5.301], [8.413, 7.386, 5.143], [0.765, 10.044, 5.126], [3.065, 2.817, 1.047]], "Zr": [[2.78, 2.431, 9.461], [9.119, 5.729, 6.375], [7.647, 8.915, 6.13], [10.097, 0.808, 3.93], [3.911, 6.46, 6.58], [6.987, 5.118, 0.583], [9.414, 7.302, 9.233], [1.882, 1.272, 1.739], [1.3, 0.764, 6.727], [1.287, 5.112, 8.108], [5.192, 0.432, 7.74], [8.514, 1.746, 6.469], [7.058, 0.608, 3.769], [5.265, 0.451, 0.722], [6.384, 7.965, 8.933], [9.562, 9.49, 1.231], [8.833, 2.343, 0.947], [2.049, 3.309, 4.939], [3.775, 6.468, 10.078], [4.517, 8.945, 5.084], [1.427, 8.471, 4.034]]}}, "run_times": ["melt and quench on the learned potential PET-MAD-S 1.6 (with VASP's single points, to correct its pressure), 6 runs (99 to 101 atoms): 2,784 to 6,536 s each on 4 vCPUs (AMD EPYC, Intel Xeon).", "r²SCAN+rVV10 relaxation in VASP, 6 runs (99 to 101 atoms): 283 to 1,797 s each on 16 vCPUs (AMD EPYC, Intel Xeon).", "r²SCAN response to a field in VASP, 4 runs (99 to 101 atoms): 1,095 to 2,064 s each on 16 vCPUs (AMD EPYC, Intel Xeon).", "r²SCAN+rVV10 force constants in VASP, 4 runs (99 to 101 atoms): 566 to 785 s each on 16 vCPUs (AMD EPYC, Intel Xeon).", "r²SCAN+rVV10 elastic constants in VASP, 6 runs (99 to 101 atoms): 726 to 5,971 s each on 16 vCPUs (AMD EPYC, Intel Xeon).", "HSE06 levels in VASP, 4 runs (99 to 101 atoms): 184 to 281 s each on 16 vCPUs (AMD EPYC).", "r²SCAN optical spectrum in VASP, 4 runs (99 to 101 atoms): 606 to 861 s each on 16 vCPUs (AMD EPYC)."]}